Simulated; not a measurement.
{"formula": "C4H7InO5", "space_group": "Cmcm", "property": "spin–orbit splittings at the band edges", "method": {"name": "r²SCAN with spin–orbit coupling", "program": "dft", "known_error": "In our tests on 11 semiconductors with no atom heavier than tellurium, r²SCAN's split-off energies were typically 5% under the measured ones (in Carrier and Wei, arXiv:cond-mat/0403409), while its gaps are usually too narrow, and its spin splittings have had only one test against measurement (Sakano et al., arXiv:1205.3005)."}, "notes": ["The bands, and so the gap, were made self-consistent with spin–orbit coupling, with no atom moved.", "The crystal has an inversion, which with time reversal keeps every level twofold, so no band's spins are split.", "Coordinates of k are in the reciprocal axes of the conventional cell.", "The remaining notes are on the crystal's structure and ground state.", "The gap in r²SCAN+rVV10 is typically 20 to 30% too narrow, by our tests."], "values": {"r²SCAN_gap_without_the_coupling_eV": 5.16, "r²SCAN_gap_with_the_coupling_eV": 5.16, "valence_top_at": "zone-boundary point k = (1, 0, 0)", "conduction_bottom_at": "Γ", "valence_spin_splitting_meV": 0, "valence_spin_splitting_coefficient_α_eV_Å": 0, "conduction_spin_splitting_meV": 0, "conduction_spin_splitting_coefficient_α_eV_Å": 0}, "structure": {"cell": {"a": 14.525, "b": 6.527, "c": 7.29}, "sites": [["In", "4a", 0, 0, 0], ["H", "4c", 0, 0.3067, 0.25], ["H", "8g", 0.1811, 0.4272, 0.25], ["H", "16h", 0.2542, 0.4045, 0.6272], ["C", "8g", 0.1355, 0.7337, 0.25], ["C", "8g", 0.2122, 0.5799, 0.25], ["O", "4c", 0, 0.1596, 0.25], ["O", "16h", 0.1056, 0.2088, 0.5955]], "relaxed_in": "r²SCAN+rVV10", "starting_structure": "a measured one from the Crystallography Open Database"}, "ground_state": {"method": "r²SCAN+rVV10", "program": "dft", "energy_above_hull_meV_per_atom": 113, "magnetic_order": "none"}, "notes_on_the_results": {"notes": ["Without the coupling, neither edge is a threefold level that lies clear of the other bands, so no split-off energy is given."]}, "run_times": {"this_property": ["r²SCAN single point (34 atoms, 36 k-points): 10 s on 4 vCPUs (AMD EPYC).", "r²SCAN single point (34 atoms, 120 k-points): 11 s on 16 vCPUs (AMD EPYC).", "r²SCAN single point with band energies (34 atoms, 36 k-points, bands at 48 k-points): 8 s on 16 vCPUs (AMD EPYC).", "r²SCAN single point with band energies (34 atoms, 36 k-points, bands at 8 k-points): 14 s on 4 vCPUs (AMD EPYC).", "r²SCAN+SOC single point with band energies (34 atoms, 36 k-points, with a search for the band edges over many further k-points): 15 s on 16 vCPUs (AMD EPYC).", "Together these used 11 vCPU-minutes."]}}